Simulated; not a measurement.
{"formula": "SrIrZnSn", "space_group": "R3m", "property": "plasma frequency and Fermi velocity", "method": {"name": "r²SCAN", "program": "The DFT code and BoltzTraP2 26.3.1", "known_error": "In our tests on 28 metals, its plasma frequencies missed the measured ones by 13% in the median and were mostly too high, most of all in the magnets Fe and FeSn, at 1.7 and 2.6 times the measured."}, "notes": ["BoltzTraP2 interpolated the bands from 264 irreducible k-points. The sums over the Fermi surface are at 300 K, without spin–orbit coupling. The plasma frequency is Drude's, unscreened. All electrons are taken to have one mean free path λ, which isn't calculated. Correlations that make electrons heavier are left out."], "values": {"plasma_frequency_eV": 3.76, "rms_fermi_velocity_1e5_m_per_s": 7.24, "resistivity_times_mean_free_path_1e-16_ohm_m2": 26.4, "lowest_plasma_frequency_eV": 1.94, "highest_plasma_frequency_eV": 4.39, "resistivity_times_mean_free_path_along_best_axis_1e-16_ohm_m2": 19.3, "resistivity_times_mean_free_path_along_worst_axis_1e-16_ohm_m2": 98.2}, "structure": {"cell": {"a": 4.437, "c": 16.996}, "sites": [["Sr", "3a", 0, 0, 0], ["Ir", "3a", 0, 0, 0.1928], ["Zn", "3a", 0, 0, 0.5432], ["Sn", "3a", 0, 0, 0.8043]], "relaxed_in": "r²SCAN", "starting_structure": "a calculated one from the Alexandria database"}, "ground_state": {"method": "r²SCAN", "program": "dft", "energy_above_hull_meV_per_atom": 78, "magnetic_order": "none"}, "notes_on_the_results": {"notes": ["The plasma frequency is 4.39 eV in the ab plane and 1.94 along c, with a root mean square of 3.76. On their own k-mesh, these sums have 0.25 states per eV and atom at the Fermi level.", "The resistivity times λ is 19.3 × 10⁻¹⁶ Ω m² in the ab plane and 98.2 along c, with a harmonic mean of 26.4."]}, "run_times": {"this_property": ["r²SCAN single point with band energies, 3 runs (4 atoms, 500 k-points): from 13 s (bands at 98 k-points) to 22 s (bands at 320 k-points) on 4 vCPUs (AMD EPYC), summing to 55 s.", "BoltzTraP2, band interpolation and Boltzmann transport, 2 runs (4 atoms, 3 bands): 7 s (264 irreducible k-points) and 8 s (98 irreducible k-points) on 4 vCPUs (AMD EPYC).", "Together these used 4.7 vCPU-minutes."]}}